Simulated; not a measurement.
{"formula": "RbP15", "space_group": "P-1", "property": "effective masses", "method": {"name": "r²SCAN+rVV10 without spin–orbit coupling or phonons, as the bare bands' conductivity masses, averaged over each edge's carriers at 300 K", "program": "The DFT code and BoltzTraP2 26.3.1", "known_error": "We have no test on bands as narrow as its holes', whose masses depend strongly on the functional, and whose real carriers often hop as small polarons, while in our tests the electrons' masses of 12 semiconductors were 8% off HSE06's."}, "notes": ["A carrier's mass is the harmonic mean over directions.", "The distance to the next band is the least at one k-point, among the states within 0.1 eV of the edge.", "The calculated cell is nearly 3 copies of a smaller one. That folds the bands, so the next band can be the same one, brought from another wavevector.", "The remaining notes are on the crystal's structure and ground state.", "The gap in r²SCAN+rVV10 is typically 20 to 30% too narrow, by our tests."], "values": {"electron_mass_mₑ": 1.1, "electron_masses_by_direction_mₑ": {"at 17° from [1−10]": 0.63, "at 18° from [111]": 1.5, "at 15° from [11−1]": 1.9}, "electron_mass_within_layers_mₑ": 0.93, "electron_density_of_states_mass_mₑ": 1.2, "effective_density_of_conduction_states_at_300_K_per_cm3": 3.1e+19, "distance_to_the_next_conduction_band_eV": 0.14, "hole_mass_mₑ": 3.6, "hole_masses_by_direction_mₑ": {"at 7° from [1−10]": 1.8, "at 4° from [111]": 4.7, "at 15° from [11−1]": 13}, "hole_mass_within_layers_mₑ": 2.8, "hole_density_of_states_mass_mₑ": 4.8, "effective_density_of_valence_states_at_300_K_per_cm3": 2.7e+20, "distance_to_the_next_valence_band_eV": 0.07}, "structure": {"cell": {"a": 7.271, "b": 9.231, "c": 12.235, "alpha": 88.94, "beta": 78.21, "gamma": 71.05}, "sites": [["Rb", "2i", 0.2183, 0.2894, 0.4968], ["P", "2i", 0.0121, 0.1565, 0.0865], ["P", "2i", 0.0175, 0.0705, 0.6851], ["P", "2i", 0.0294, 0.6063, 0.855], ["P", "2i", 0.1114, 0.7326, 0.1929], ["P", "2i", 0.1145, 0.6024, 0.6758], ["P", "2i", 0.2066, 0.9148, 0.7843], ["P", "2i", 0.2482, 0.0027, 0.3086], ["P", "2i", 0.2886, 0.6188, 0.315], ["P", "2i", 0.3031, 0.0392, 0.1258], ["P", "2i", 0.3137, 0.516, 0.9138], ["P", "2i", 0.3366, 0.8086, 0.0627], ["P", "2i", 0.3378, 0.7092, 0.6664], ["P", "2i", 0.3877, 0.2709, 0.8735], ["P", "2i", 0.4718, 0.4082, 0.2149], ["P", "2i", 0.4819, 0.7658, 0.309]], "relaxed_in": "r²SCAN+rVV10", "starting_structure": "a calculated one from the Materials Project"}, "ground_state": {"method": "r²SCAN+rVV10", "program": "dft", "energy_above_hull_meV_per_atom": 0, "magnetic_order": "none"}, "notes_on_the_results": {"notes": ["The interpolation failed our checks on a uniform k-mesh of 90 points, so these masses are from one of 196, with any finer points near the band edges."]}, "run_times": {"this_property": ["r²SCAN+rVV10 single point with band energies, 14 runs (32 atoms, 18 k-points): from 5 s (bands at 1 k-point) to 4.2 min (bands at 780 k-points) on 16 vCPUs, summing to 16 min.", "BoltzTraP2, band interpolation and Boltzmann transport (32 atoms, 8 bands, 572 irreducible k-points): 26 s on 4 vCPUs (AMD EPYC).", "BoltzTraP2, band interpolation and Boltzmann transport (32 atoms, 8 bands, 2,336 irreducible k-points): 1.8 min on 32 vCPUs (AMD EPYC).", "Together these used 5.2 vCPU-hours."]}}